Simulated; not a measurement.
{"formula": "CrMnIr2", "space_group": "Pmm2", "property": "relaxed structure and formation energy", "method": {"name": "r²SCAN", "program": "dft", "known_error": "On magnetic metals in our tests, it missed measured formation enthalpies by 0.08 eV per atom and volumes by 2% on average. Its competing phases and elements may have used any of our builds. Put on one zero, their energies agreed within 0.13 meV per atom in nine of ten, but about one magnetic run in fifty ended in another state."}, "notes": ["A learned potential took the relaxation's first steps, and DFT finished it. No distortion of lower symmetry was looked for, except any that an order of spins or orbitals brings, so the crystal may be unstable against one.", "The values with spin–orbit coupling rest on a further run, with no atom moved and the spins started along c. All the others leave it out.", "The hull is built from a list of measured and predicted phases of these elements, in the same method. Most of those were relaxed by a learned potential and then loosely by DFT, which in a few left the potential's cell as it was.", "In our tests the cohesive energies of 22 transition metals missed by 0.4 eV per atom on average, and a compound carries its elements' errors in proportion.", "The states at the Fermi level are averaged over about 0.1 eV.", "A label such as Ir1 counts that element's sites, in the structure's order.", "The formation energy is relative to antiferromagnetic bcc Cr, antiferromagnetic δ-Mn (lower in r²SCAN than its usual form) and fcc Ir.", "r²SCAN puts the magnetic metals Cr, Fe and Co too low in energy beside many of their compounds, so one that has been made can seem unstable, most of all where that element is among its competing phases. In our tests, the formation energies of CoSb, Co₂P, Zr₂Co, HfCo₂, FeGe, FeSi and Cr₃Si lay about 0.1 to 0.2 eV per atom above measured ones, but those of Pt's alloys with Cr or Fe (CrPt₃, FePt, FePt₃ and Fe₃Pt) lay about as far below.", "r²SCAN can give a metal moments that are too large, or that the real one lacks, and can choose the wrong order."], "structure": {"cell": {"a": 2.759, "b": 4.329, "c": 4.571}, "sites": [["Cr", "1a", 0, 0, 0], ["Mn", "1b", 0, 0.5, 0.3538], ["Ir", "1c", 0.5, 0, 0.5028], ["Ir", "1d", 0.5, 0.5, 0.8522]], "relaxed_in": "r²SCAN", "before_relaxation": {"source": "a calculated one from the Open Quantum Materials Database", "space_group": "Pmm2", "cell": {"a": 2.669, "b": 4.175, "c": 4.594}, "sites": [["Cr", "1a", 0, 0, 0], ["Mn", "1b", 0, 0.5, 0.3159], ["Ir", "1c", 0.5, 0, 0.4727], ["Ir", "1d", 0.5, 0.5, 0.8352]]}}, "values": {"formation_energy_eV_per_atom": -0.329, "energy_above_hull_meV_per_atom": 42, "cohesive_energy_eV_per_atom": 5.57, "band_gap_eV": 0.0, "states_at_fermi_level_per_eV_per_atom": 0.58, "unenhanced_sommerfeld_coefficient_mJ_per_K2_per_mol_of_atoms": 1.36, "density_g_per_cm3": 14.94, "volume_Å3_per_atom": 13.65, "magnetic_order": "antiferromagnetic", "kind_of_order_is_decided_in_this_method": true, "net_moment_μB_per_formula_unit": 0.0, "formation_energy_with_spin_orbit_eV_per_atom": -0.327, "band_gap_with_spin_orbit_eV": 0.0, "states_at_fermi_level_with_spin_orbit_per_eV_per_atom": 0.66, "dimensions_of_bonding": 3, "is_polar": true, "nearest_neighbours_Å": {"Cr–Ir": 2.65, "Mn–Ir": 2.66}, "neighbours": {"Cr": "8 Ir (4 at 2.65, 2 at 2.66 and 2 at 2.68 Å), 2 Mn at 2.70 Å and 2 Cr at 2.76 Å [anticuboctahedron]", "Mn": "8 Ir (6 at 2.66 and 2 at 2.68 Å), 2 Cr at 2.70 Å and 2 Mn at 2.76 Å [anticuboctahedron]", "Ir1": "4 Mn at 2.66 Å, 4 Cr (2 at 2.66 and 2 at 2.68 Å) and 4 Ir (2 at 2.69 and 2 at 2.76 Å) [anticuboctahedron]", "Ir2": "4 Cr at 2.65 Å, 4 Mn (2 at 2.66 and 2 at 2.68 Å) and 4 Ir (2 at 2.69 and 2 at 2.76 Å) [anticuboctahedron]"}, "lowest_mixture_of_other_formulas": [{"formula": "CrIr", "space_group": "Pmma", "share_of_atoms": 0.5, "formation_energy_eV_per_atom": -0.249, "structure_is_by_analogy": true}, {"formula": "MnIr", "space_group": "P4/mmm", "share_of_atoms": 0.5, "formation_energy_eV_per_atom": -0.471, "structure_is_by_analogy": true}], "energy_above_that_mixture_meV_per_atom": 31}, "notes_on_the_results": {"notes": ["The crystal lies 42 meV per atom above another structure of this formula, one from Alexandria in space group P4/mmm. That structure has a formation energy of −0.371 eV per atom and 13.6 Å³ per atom, and is listed with 4 atoms in its primitive cell. On its own mesh of k-points, that structure's gap is zero in r²SCAN."]}, "run_times": {"relaxation_and_ground_state": ["The learned potential PET-OMat, first guess at the structure, which DFT may not use (4 atoms): 6 s on 4 vCPUs (AMD EPYC).", "r²SCAN single point (4 atoms, 168 k-points, spin-polarised): 2.3 min on 4 vCPUs (Intel Xeon).", "r²SCAN relaxation (4 atoms, 672 k-points, spin-polarised, 7 steps): 62 s on 4 vCPUs (Intel Xeon).", "r²SCAN relaxation, 3 runs (spin-polarised): from 26 s (8 atoms, 320 k-points, 5 steps) to 58 s (4 atoms, 3,740 k-points, 5 steps) on 16 vCPUs (Intel Xeon), summing to 2.0 min.", "r²SCAN single point, 11 runs (spin-polarised, light settings): from 15 s (4 atoms, 840 k-points) to 43 s (8 atoms, 420 k-points) on 4 vCPUs (Intel Xeon), summing to 5.7 min.", "r²SCAN single point, 5 runs (8 atoms, spin-polarised): from 14 s (420 k-points, light settings) to 29 s (864 k-points) on 16 vCPUs (Intel Xeon), summing to 96 s.", "r²SCAN single point with band energies (8 atoms, 864 k-points, bands at 317 k-points, spin-polarised): 42 s on 16 vCPUs (Intel Xeon).", "r²SCAN single point with density of states (8 atoms, 216 k-points, 1,728-point k-mesh for the density of states, spin-polarised): 33 s on 16 vCPUs (Intel Xeon).", "r²SCAN+SOC single point with density of states (8 atoms, 216 k-points, 1,728-point k-mesh for the density of states): 74 s on 16 vCPUs (Intel Xeon).", "Together these used 2.2 vCPU-hours."]}}